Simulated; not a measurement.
{"formula": "KSr2AtO6", "space_group": "R-3", "property": "relaxed structure and formation energy", "method": {"name": "r²SCAN", "program": "our DFT code", "known_error": "On oxides and halides in our tests, it missed measured formation enthalpies by 0.07 eV per atom and volumes by 1% on average."}, "notes": ["A learned potential took the relaxation's first steps, and DFT finished it. No distortion of lower symmetry was looked for, except any that an order of spins or orbitals brings, so the crystal may be unstable against one.", "The values with spin–orbit coupling rest on a further run, with no atom moved. All the others leave it out. In our tests on six compounds, our DFT code and VASP differed by 0.01 eV per atom on average in the coupling's effect on the formation energy.", "The hull is built from a list of measured and predicted phases of these elements, in the same method. Most of those were relaxed by a learned potential and then loosely by DFT, which in a few left the potential's cell as it was.", "Our list of phases has no other structure of this formula, so none was compared.", "Nearly all the compounds of At from which the hull is built are copies of like elements' compounds, so a missing competing phase is likelier than usual.", "Spin–orbit coupling, left out unless a result names it, is strong in At. In our r²SCAN tests it raised four astatides' formation energies by 0.2 eV per At atom, lowered KAtF₄'s by as much, and narrowed the astatides' gaps by up to 0.9 eV.", "Astatine has no stable isotope, so this crystal is radioactive.", "The gap in r²SCAN is typically 20 to 30% too narrow, by our tests."], "values": {"formation_energy_eV_per_atom": -1.762, "energy_above_hull_meV_per_atom": 0, "band_gap_eV": 1.97, "gap_is_direct": false, "least_direct_gap_eV": 2.33, "density_g_per_cm3": 5.21, "volume_Å3_per_atom": 16.58, "magnetic_order": "none", "formation_energy_with_spin_orbit_eV_per_atom": -1.685, "band_gap_with_spin_orbit_eV": 2.01, "least_direct_gap_with_spin_orbit_eV": 2.37, "dimensions_of_bonding": 3, "is_polar": false, "nearest_neighbours_Å": {"At–O": 1.99, "Sr–O": 2.49, "K–O": 2.6}, "neighbours": {"K": "6 O at 2.60 Å [KO₆ octahedron, angles 81 to 99°]", "Sr": "6 O (3 at 2.49 and 3 at 2.73 Å) [3 more O at 3.50 Å]", "At": "6 O at 1.99 Å", "O": "1 At at 1.99 Å, 2 Sr at 2.49 and 2.73 Å and 1 K at 2.60 Å"}, "shortest_distances_of_other_pairs_Å": {"K–Sr": 3.75}, "lowest_mixture_of_other_formulas": [{"formula": "Sr3AtO6", "space_group": "R-3", "share_of_atoms": 0.667, "formation_energy_eV_per_atom": -2.114, "structure_is_by_analogy": true}, {"formula": "KAtO3", "space_group": "R3", "share_of_atoms": 0.133, "formation_energy_eV_per_atom": -0.98, "structure_is_by_analogy": true}, {"formula": "KO2", "space_group": "P2_1/c", "share_of_atoms": 0.12, "formation_energy_eV_per_atom": -0.941, "structure_is_from": "the Materials Project"}, {"formula": "K5AtO6", "space_group": "C2/m", "share_of_atoms": 0.08, "formation_energy_eV_per_atom": -1.284, "structure_is_by_analogy": true}], "energy_above_that_mixture_meV_per_atom": -6}, "structure": {"cell": {"a": 6.274, "c": 14.592}, "sites": [["K", "3a", 0, 0, 0], ["Sr", "6c", 0, 0, 0.2679], ["At", "3b", 0, 0, 0.5], ["O", "18f", 0.0226, 0.2668, 0.5807]], "relaxed_in": "r²SCAN", "before_relaxation": {"source": "a guess, made by putting other elements into another crystal's structure, with its cell estimated from like compounds, by learned potentials and a fit to DFT's volumes", "space_group": "R-3", "cell": {"a": 6.304, "c": 14.532}, "sites": [["K", "3a", 0, 0, 0], ["Sr", "6c", 0, 0, 0.2663], ["At", "3b", 0, 0, 0.5], ["O", "18f", 0.0268, 0.2709, 0.5824]]}}, "notes_on_the_results": {"notes": ["Through its 6 O, Sr shares a face with 1 At, edges with 3 Sr, and corners with 3 At. Through its 6 O, At shares faces with 2 Sr, and corners with 6 Sr. That count leaves out K.", "The formation energy is relative to bcc K, fcc Sr (ferromagnetic in r²SCAN, unlike the real metal; the moments lower that metal by about 8 meV per Sr atom), solid At₂ (a calculated form, as the solid has never been made) and O₂ molecules.", "The relaxed crystal is itself among the listed phases, one built by analogy with a form of KSr₂IO₆.", "No moments survive from a start with parallel spins.", "The band gap is indirect, from the zone-boundary point k = (0.5, 0, 0.5) to Γ. The least direct gap lies at Γ. Here k is in the reciprocal axes of the conventional cell."]}, "run_times": {"relaxation_and_ground_state": ["The learned potential PET-MAD, first guess at the structure, which DFT may not use (10 atoms): 17 s on 4 vCPUs (AMD EPYC).", "Our DFT code, r²SCAN single point, 3 runs (10 atoms): from 8 s (50 k-points) to 26 s (4×4×4 k-mesh, spin-polarised) on 4 vCPUs (Intel Xeon), summing to 53 s.", "Our DFT code, r²SCAN relaxation (10 atoms, 4×4×4 k-mesh, 6 steps): 42 s on 4 vCPUs (Intel Xeon).", "Our DFT code, r²SCAN single point with band energies, 3 runs (10 atoms, 4×4×4 k-mesh): from 12 s (bands at 15 k-points) to 15 s (bands at 25 k-points) on 4 vCPUs (Intel Xeon), summing to 41 s.", "Our DFT code, r²SCAN+SOC single point with band energies (10 atoms, 50 k-points, bands at 10 k-points): 17 s on 16 vCPUs (Intel Xeon).", "Together these used 15 vCPU-minutes."]}}